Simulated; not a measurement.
{"formula": "NaSm3GeS7", "space_group": "P6_3", "property": "large polarons", "method": {"name": "r²SCAN, by Fröhlich's model and Feynman's solution of it, from the band masses, the Born charges and the vibrations at Γ", "program": "our DFT code", "known_error": "In our tests on six simple semiconductors and halides, the electrons' coupling lay within 20% of the value that follows from measurements in five (listed by Devreese, arXiv:cond-mat/0004497) and was half of it in CuCl (whose measured phonon we took from memory), and holes, edges of d or f bands and compounds of Pb, Bi or Po weren't tested; none of those tests used our PAW files with 4f in the core."}, "notes": ["With 4f held in the core, the band edges are those of the other electrons, and the real crystal may have a 4f level between them.", "Masses are in electron masses, at the polar phonons' energy from each band edge, and α is the Fröhlich coupling. The model leaves out short-range forces, which can trap a carrier whatever its α.", "Here k is in the reciprocal vectors of the cell that is given.", "The remaining notes are on the crystal's structure and ground state.", "Sm is calculated as trivalent, with its 4f electrons held in the core, so their moment and levels are left out. Its PAW file is pslibrary's, regenerated with an added f projector that was set by agreement with VASP.", "Sm's empty 4f level may really lie below the conduction band, and narrow the gap.", "The gap in r²SCAN is usually too narrow, unless a real 4f level lies inside it."], "values": {"electron_frohlich_coupling": 1.68, "electron_polaron_binding_meV": 55, "electron_polaron_mass_m_e": 1.1, "hole_frohlich_coupling": 2.24, "hole_polaron_binding_meV": 74, "hole_polaron_mass_m_e": 2.2, "mean_longitudinal_polar_phonon_meV": 32}, "structure": {"cell": {"a": 10.135, "c": 5.831}, "sites": [["Na", "2a", 0, 0, 0], ["Sm", "6c", 0.1298, 0.361, 0.2769], ["Ge", "2b", "1/3", "2/3", 0.8605], ["S", "2b", "1/3", "2/3", 0.4856], ["S", "6c", 0.0951, 0.2595, 0.7474], ["S", "6c", 0.1046, 0.5849, 0.017]], "relaxed_in": "r²SCAN", "starting_structure": "a calculated one from the Materials Project"}, "ground_state": {"method": "r²SCAN", "program": "our DFT code", "energy_above_hull_meV_per_atom": 18, "magnetic_order_without_4f_moments": "none"}, "notes_on_the_results": {"notes": ["ε∞ is 6.54 and ε₀ is 15.7, and 1/ε∞ − 1/ε₀, as a mean over directions, is 0.0886. The longitudinal polar modes that screen most lie between 18 and 48 meV.", "Electrons, at K: the conductivity mass is 0.81, and α uses ⟨√m⟩² = 0.83. Summed over the polar modes, α is 1.68, and with a mean phonon of 32 meV the length √(ħ/2mω) is 11.9 Å. The polaron is bound by 55.5 meV, and its mass is 1.1.", "Holes, at a point near k = (0, 0, 0.05): the conductivity mass is 1.4, and α uses ⟨√m⟩² = 1.4, over 2 bands. Summed over the polar modes, α is 2.24, and with a mean phonon of 32 meV the length √(ħ/2mω) is 9.1 Å. The polaron is bound by 73.9 meV, and its mass is 2.2. The bands' mixing, which is left out, would make the polaron heavier."]}, "run_times": {"this_property": ["Our DFT code, r²SCAN DFPT Γ-point phonons, permittivity and Born charges with their ground state (24 atoms, 45 k-points, 288-point k-mesh for the field's response in a reduced basis): 31 min on 16 vCPUs (Intel Xeon).", "Our DFT code, r²SCAN single point with band energies, 3 runs (24 atoms, 36 k-points): from 12 s (bands at 26 k-points) to 22 s (bands at 64 k-points) on 16 vCPUs (AMD EPYC), summing to 52 s.", "Our DFT code, r²SCAN single point with band energies, 2 runs (24 atoms, 36 k-points, bands at 1 k-point): 36 to 39 s each on 4 vCPUs (Intel Xeon).", "Together these used 8.5 vCPU-hours."]}}